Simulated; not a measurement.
{"formula": "SmPdZn", "space_group": "P-62m", "property": "electric field gradients and quadrupole couplings", "method": {"name": "r²SCAN", "program": "our DFT code", "known_error": "In our tests on 74 crystals, 83 quadrupole couplings of various elements lay typically 10% from the measured ones, and within 25% four times in five, though small ones can be far off."}, "notes": ["The gradients are for atoms at rest. Vzz is the tensor's principal value of largest size. A coupling is the size of eQVzz/h, for the isotope's tabulated quadrupole moment Q (Stone, IAEA, INDC(NDS)-0833, 2021). A site's number counts its element's sites in the structure's order.", "In our tests on five metals of lanthanides with 4f in the core, each relaxed in both codes, our DFT code's and VASP's gradients at atoms other than the lanthanide and Pt differed by up to a quarter, and small ones and their asymmetries by more.", "Any hyperfine field from the 4f moments of Sm is left out.", "The remaining notes are on the crystal's structure and ground state.", "A real form can lie above another if it is made at high pressure or temperature. DFT can also misrank two forms, as r²SCAN puts rutile above anatase, and hcp Co above bcc.", "Sm is calculated as trivalent, with its 4f electrons held in the core, so their moment and levels are left out. Its PAW file is pslibrary's, regenerated with an added f projector that was set by agreement with VASP."], "caution": "Some of these results are doubtful; see the notes after them.", "values": {"sites": {"Sm": {"Vzz_1e21_V_per_m2": null}, "Pd1": {"Vzz_1e21_V_per_m2": -0.46, "asymmetry": 0.0, "isotope": "105Pd", "quadrupole_coupling_size_MHz": 7.41, "highest_NQR_line_MHz": 2.22}, "Pd2": {"Vzz_1e21_V_per_m2": 12.4, "asymmetry": 0.0, "isotope": "105Pd", "quadrupole_coupling_size_MHz": 198, "highest_NQR_line_MHz": 59.5}, "Zn": {"Vzz_1e21_V_per_m2": 1.38, "asymmetry": 0.75, "Vzz_axis": "at right angles to c", "isotope": "67Zn", "quadrupole_coupling_size_MHz": 4.08, "highest_NQR_line_MHz": 1.12}}}, "structure": {"cell": {"a": 7.334, "c": 3.904}, "sites": [["Sm", "3f", 0.4078, 0, 0], ["Pd", "1a", 0, 0, 0], ["Pd", "2d", "1/3", "2/3", 0.5], ["Zn", "3g", 0.7561, 0, 0.5]], "relaxed_in": "r²SCAN", "starting_structure": "a calculated one from the Materials Project"}, "ground_state": {"method": "r²SCAN", "program": "our DFT code", "energy_above_hull_meV_per_atom": 9, "magnetic_order_without_4f_moments": "none"}, "notes_on_the_results": {"notes": ["In 10²¹ V/m², Vzz comes out as +2.51 (asymmetry 0.83) at Sm. That isn't given as a value, since the 4f electrons are frozen as a round shell, which leaves out their own gradient.", "The gradient at Pd1 and Pd2 is what is left of large parts that cancel. In our repeats of gradients over 0.3 × 10²¹ V/m² that passed our other checks, our DFT code's and VASP's sizes differed by over a quarter at 3 of 36 sites of Pd and 12 of 55 of Pt.", "At Pd1 and Pd2, a coarser mesh of k-points may change the gradient by up to a quarter, or by 0.04 × 10²¹ V/m² where it is small.", "Where the asymmetry is near 1, Vzz's sign and axis say little.", "The remaining notes are on the crystal's structure and ground state.", "The crystal lies 9 meV per atom above another structure of this formula, one built by analogy with a form of CePdZn, in space group Pnma."]}, "run_times": {"this_property": ["Our DFT code, r²SCAN single point with electric field gradients (9 atoms, 2,541 k-points): 25 s on 16 vCPUs (AMD EPYC).", "Our DFT code, r²SCAN single point with electric field gradients (9 atoms, 1,296 k-points): 54 s on 4 vCPUs (AMD EPYC).", "Together these used 10 vCPU-minutes."]}}